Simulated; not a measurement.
{"formula": "SrCa2Si3O9", "space_group": "P-1", "property": "refractive index and optical absorption", "method": {"name": "r²SCAN by independent particles, moved to HSE06's gap, without excitons, local fields, phonons or spin–orbit coupling", "program": "dft", "known_error": "In our tests on 54 crystals with direct gaps over 1.2 eV, it missed the refractive index measured below the gap by 3% on average, while Abbe numbers were about a quarter too high, and absorption near the edge was often only half the measured."}, "notes": ["The onsets share the error of HSE06's gap. In our tests on 19 crystals other than halides to which it gave over 6 eV, HSE06 missed the measured gap, mostly an edge of absorption, by 0.65 eV on average, and was usually too narrow.", "The remaining notes are on the crystal's structure and ground state.", "The gap in r²SCAN is typically 20 to 30% too narrow, by our tests."], "structure": {"cell": {"a": 6.666, "b": 6.673, "c": 9.422, "alpha": 83.03, "beta": 70.14, "gamma": 77.1}, "sites": [["Sr", "2i", 0.1993, 0.0722, 0.1471], ["Ca", "2i", 0.2593, 0.7313, 0.5048], ["Ca", "2i", 0.4387, 0.5647, 0.8302], ["Si", "2i", 0.0159, 0.5566, 0.1963], ["Si", "2i", 0.2185, 0.2298, 0.5177], ["Si", "2i", 0.3457, 0.0959, 0.786], ["O", "2i", 0.007, 0.6428, 0.3583], ["O", "2i", 0.103, 0.2322, 0.8823], ["O", "2i", 0.1262, 0.6205, 0.7648], ["O", "2i", 0.142, 0.1235, 0.4086], ["O", "2i", 0.2592, 0.4767, 0.0918], ["O", "2i", 0.3049, 0.0412, 0.6322], ["O", "2i", 0.3952, 0.8999, 0.8927], ["O", "2i", 0.3944, 0.3729, 0.4435], ["O", "2i", 0.4697, 0.7695, 0.2521]], "relaxed_in": "r²SCAN", "starting_structure": "a guess, made by putting other elements into another crystal's structure, and relaxing or resizing it with learned potentials"}, "values": {"refractive_index_at_long_wavelengths": 1.66, "electronic_permittivity": 2.75, "refractive_index_at_589_nm": 1.67, "birefringence_at_long_wavelengths": 0.006, "birefringence_at_589_nm": 0.006, "abbe_number": 70, "onset_of_direct_absorption_at_1_per_μm_eV": 7.24, "onset_above_band_gap_eV": 0.78, "onset_of_direct_absorption_at_10_per_μm_eV": 8.22, "direct_absorption_at_589_nm_per_μm": 0, "efficiency_of_an_ideal_solar_cell_0.5_μm_thick_by_direct_absorption_percent": 0.0}, "ground_state": {"method": "r²SCAN", "program": "dft", "energy_above_hull_meV_per_atom": 2, "magnetic_order": "none"}, "notes_on_the_results": {"notes": ["Every transition is moved up by 1.03 eV, which makes the least direct gap 6.46 eV, as in HSE06. That is also its band gap.", "The transition across r²SCAN's least direct gap, at Γ, is weak: its Kane energy 2|p|²/m is 0.12 eV, as a mean over polarisations. The first transition at that point whose mean Kane energy is 1 eV or more lies 0.85 eV higher.", "Direct absorption that is under 1 per μm, but can still matter in a thick piece, begins at the least direct gap of 6.46 eV.", "Some polarisation reaches 1 per μm at 7.11 eV, and at 7.31 eV all of them do, a spread of 0.20 eV. The first polarisation lies at 24° from b and the last at 43° from c, 78° apart.", "Up to 13 eV, the mean ε₂, smoothed, has a peak of 3.8 at 10.2 eV."]}, "run_times": {"this_property": ["HSE06 single point with band energies (30 atoms, 18 k-points, bands at 6 k-points): 33 s on 16 vCPUs (AMD EPYC).", "r²SCAN single point with independent-particle optics, 2 runs (30 atoms, 60 k-points): 20 s (1 k-point for the optics, 85 empty bands) and 9.7 min (115 empty bands) on 16 vCPUs (AMD EPYC).", "Together these used 2.8 vCPU-hours."]}}